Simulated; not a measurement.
{"formula": "BaAu4Al4", "space_group": "P4_2/nmc", "property": "Bader charges", "method": {"name": "r²SCAN, with Bader's analysis of the density", "program": "our DFT code", "known_error": "In our tests on over 100 crystals, our DFT code's and VASP's mean charges of an element differed by 0.01 e in the median, and by about 0.3 e at most, in perchlorates, where our DFT code's match a calculation with all the electrons."}, "notes": ["A Bader charge is not an oxidation state: in a salt it's usually smaller, and in an alloy it also counts how the atoms share the space.", "Our own script averages the atoms' charges, and gives any maximum of the density on a bond between two like atoms of a non-metal or metalloid to those atoms.", "Electrons between the atoms, as in an electride, count as an atom's unless the density has a maximum there.", "The values leave out spin–orbit coupling.", "The remaining notes are on the crystal's structure and ground state.", "Another structure of this formula, one from Alexandria in space group I4/m, lies 58 meV per atom below the crystal."], "structure": {"origin_choice": 2, "cell": {"a": 6.459, "c": 8.816}, "sites": [["Ba", "2a", 0.75, 0.25, 0.75], ["Au", "8g", 0.25, 0.0387, 0.572], ["Al", "8g", 0.25, 0.0099, 0.8662]], "relaxed_in": "r²SCAN", "starting_structure": "a calculated one from the Alexandria database"}, "values": {"mean_charges_e": {"Ba": 1.33, "Au": -1.99, "Al": 1.66}, "mean_basin_volumes_Å3": {"Ba": 25.5, "Au": 30.4, "Al": 9.2}}, "ground_state": {"method": "r²SCAN", "program": "our DFT code", "energy_above_hull_meV_per_atom": 58, "magnetic_order": "none"}, "run_times": {"this_property": ["Our DFT code, r²SCAN single point with Bader charges (18 atoms, 256 k-points): 24 s on 16 vCPUs (Intel Xeon)."]}}